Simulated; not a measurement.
{"formula": "La4Al2O9", "space_group": "P2_1/c", "property": "point defect", "of": {"defect": "F on O's site", "site": ["O", "4e", 0.4252, 0, 0.1064]}, "method": {"name": "r²SCAN supercell at one k-point, searched from several starting structures in PBEsol, corrected for its size, and set against HSE06's band edges", "program": "VASP 6.6.1, with our DFT code for the band edges and the permittivity, and pydefect 0.10.1 for the correction"}, "notes": ["The remaining notes are on the crystal's structure and ground state.", "The gap in r²SCAN is typically 20 to 30% too narrow, by our tests."], "caution": "Some of these results are doubtful; see the notes after them.", "values": {"host_band_gap_eV": 5.71, "stable_charges": [1, 0], "further_charges_may_be_stable": true, "transition_levels": [{"charges": "+1/0", "above_valence_band_eV": null, "below_conduction_band_eV": null}], "formation_energy_with_fermi_level_at_valence_band_top_eV": {"+1": -4.01, "0": null}, "formation_energy_with_fermi_level_in_mid_gap_eV": -1.15, "growth_for_these_energies": {"favours_the_defect": "most", "chemical_potentials_from_elements_at_0_K_eV": {"F": -6.08, "O": -5.63}, "in_equilibrium_with": ["the phases into which the crystal would decompose, in its place", "solid La₂O₃ from the Materials Project", "solid LaAlO₃ from the Materials Project", "solid LaAl₂ from the Materials Project", "solid LaOF from the Materials Project"]}, "unpaired_electrons": {"+1": 0, "0": 1}}, "structure": {"cell": {"a": 7.946, "b": 11.087, "c": 11.449, "beta": 109.82}, "sites": [["La", "4e", 0.0246, 0.0943, 0.2922], ["La", "4e", 0.1667, 0.6256, 0.5737], ["La", "4e", 0.3369, 0.1262, 0.9173], ["La", "4e", 0.4721, 0.5811, 0.188], ["Al", "4e", 0.1503, 0.1937, 0.6229], ["Al", "4e", 0.2721, 0.6957, 0.8689], ["O", "4e", 0.0633, 0.7392, 0.8778], ["O", "4e", 0.0703, 0.0079, 0.8981], ["O", "4e", 0.1374, 0.2284, 0.4708], ["O", "4e", 0.2029, 0.0445, 0.6748], ["O", "4e", 0.2694, 0.7172, 0.2388], ["O", "4e", 0.281, 0.2156, 0.2471], ["O", "4e", 0.279, 0.5443, 0.8268], ["O", "4e", 0.4146, 0.7336, 0.0172], ["O", "4e", 0.4252, 0, 0.1064]], "relaxed_in": "r²SCAN", "starting_structure": "a calculated one from the Materials Project"}, "ground_state": {"method": "r²SCAN", "program": "our DFT code", "energy_above_hull_meV_per_atom": 12, "magnetic_order": "none"}, "notes_on_the_results": {"notes": ["Charges from +1 to −1 were calculated, in a supercell of 120 atoms whose images lie 11.5 Å apart. There, at one mean-value k-point, away from Γ, VASP relaxed 13 defect structures with PBEsol, and then, with r²SCAN, the best at each charge that the defect held. A relaxation stops, often at its first step in the second functional, once it is predicted to gain under 4 meV more in the first or 8 meV in the second, and that gain is counted. One that runs out of steps may have up to 50 meV left. The size correction (after Kumagai and Oba) uses a static permittivity of 13.2 to 17.8 by axis. Of three sites it is on the one that is lowest at a charge of +1, by 0.48 and 1.04 eV in PBEsol. Its other charges were started only there, and on another site its levels may differ. Of the nine sites that O has, only three were calculated.", "Aligned by the mean electrostatic potential, HSE06's valence-band top lies 0.71 eV below r²SCAN's, and its conduction-band bottom 0.25 eV above r²SCAN's, whose gap is 4.76 eV with the supercell's settings. Unless it is said below, a deep level stays put while those edges move, so its depth changes by that edge's shift.", "The charges' crossing (+1/−1) lies 5.48 eV above the valence-band top.", "At a charge of +1, it has 4 La at 2.52 to 2.59 Å and 2 O at 2.98 to 3.02 Å, where O had 4 La at 2.39 to 2.47 Å and 2 O at 3.01 to 3.05 Å. At a charge of −1, it has 4 La at 2.44 to 2.59 Å and 2 O at 2.91 to 2.96 Å, where O had 4 La at 2.39 to 2.47 Å and 2 O at 3.01 to 3.12 Å. At a charge of 0 the defect has the localised electron. It is shared by two La, which close from 4.00 to 3.84 Å and hold 27% and 22% of its orbital.", "These energies put the crystal 12 meV per atom above its competing phases of other formulas, which is within the functional's error, so it is taken as level with them, which narrows the chemical potentials' range or fixes them.", "The following capture's numbers are only for information, and aren't settled, since the energy of one of its two charges isn't. At a charge of 0 the defect can capture a hole from the valence-band top, which frees 5.26 eV. The atoms then move, by 2.9 amu^½ Å in mass-weighted distance, and give 1.01 eV to phonons, so the emission peaks at 4.25 eV. Of that relaxation, 0.32 eV is the correction for the cell's size, mostly for the ions' polarisation beyond it. The motion and its forces are only those within the cell. By the forces that set off that motion, the phonons' mean energy is 55 meV, and so the Huang–Rhys factor is 18. That makes the band 0.55 eV wide at half its height in the cold, and 0.62 eV at 300 K. The two states' parabolas cross 4.5 eV up, which is the classical barrier to capture without light. Any error in HSE06's gap passes into these energies.", "Much of the conduction-band bottom lies on La, whose 4f levels r²SCAN misplaces, so the defect's levels are less sure than usual. At a charge of −1 the extra electrons spread widely from each of the search's usual starting structures that settled in PBEsol, whose conduction band lies too low. So four distorted starting structures were relaxed again at a k-point where that band lies 0.39 eV higher. The lowest structure that kept those electrons localised was relaxed in r²SCAN at the usual k-point, and kept them there too.", "At a charge of 0 the electron settles on La, whose empty 4f levels r²SCAN puts too low, so that charge's energy and levels aren't settled. Whether a charge more negative than 0 is stable isn't known, since that turns on an energy that this method can't give.", "These numbers aren't settled, and are only for information. With the Fermi level at the valence-band top, the formation energy came out at 1.25 eV at a charge of 0 and 6.96 eV at −1. A localised carrier's energy is from an orbital of the distorted cell without it, and moves with its band edge from r²SCAN to HSE06. Counted from the valence-band top, the runs put the level (+1/0) at 5.26 eV and the level (0/−1) at 5.71 eV.", "F₂ and O₂ are taken as no richer than at 1000 K and 1 bar, and all else is at 0 K. With the Fermi level less than 4.01 eV above the valence-band top its energy is below zero, so it would form until it had pushed the Fermi level back.", "Only the nearest neighbours are listed, so longer bonds may be left out. HSE06 often makes so wide a gap too narrow, by a few tenths of an eV or, in the widest, by over 2 eV, so levels may lie further from one edge or both than is given, and one just inside the true gap may be missed. The edges' error also passes into the formation energies of charged states, and of those with a shallow or localised carrier."], "on_the_method": {"known_error": "Twenty donors' levels were 0.15 eV from measured ones on average, but the seven deeper than 0.1 eV were 0.4 off and the worst 1.4; formation energies were 0.5 eV off for Schottky and Frenkel pairs, nearly all in halides, and a like calculation of neutral oxygen vacancies was 0.8 eV off."}}, "run_times": {"this_property": ["Our DFT code, r²SCAN single point (60 atoms, 12 k-points): 15 s on 16 vCPUs (AMD EPYC).", "Our DFT code, HSE06 single point with band energies (60 atoms, 6 k-points, bands at 1 k-point): 7.9 min on 32 vCPUs (AMD EPYC).", "Our DFT code, r²SCAN single point with band energies (60 atoms, 24 k-points, bands at 4 k-points): 22 s on 16 vCPUs (AMD EPYC).", "Our DFT code, r²SCAN DFPT Γ-point phonons, permittivity and Born charges with their ground state (60 atoms, 12 k-points, further k-points of its own for the field's response): 6.8 min on 16 vCPUs (AMD EPYC).", "pydefect, finite-size charge corrections, 17 runs: 2 to 8 s each on 4 vCPUs (Intel Xeon), summing to 59 s.", "Its runs, timed or not, include those on the perfect crystal, and any on an element, but not those behind its hull of competing phases."]}}